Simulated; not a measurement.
{"formula": "TiMoTe3F", "space_group": "P3m1", "property": "piezoelectric response", "method": {"name": "r²SCAN+rVV10, from the Berry phases and stresses of strained cells, the Born charges and the vibrations at Γ, at 0 K, with those charges from Berry phases, and with the electronic permittivity in HSE06, in its magnetic order", "program": "dft", "known_error": "In our tests of r²SCAN on three crystals like wurtzite, d₃₃ was 2 to 20% from the measured one, and a soft crystal's coefficients, or those whose electrons' and atoms' parts largely cancel, can be much further off; none of those tests was on a magnet."}, "notes": ["Perturbation theory here doesn't take r²SCAN with spin, so the electronic permittivity, on which k² and g rest in part, is HSE06's. In our tests HSE06's electronic permittivity was 5% below the measured one in MnO, and 7 to 25% below PBEsol+U's in four oxides.", "The coefficients are the independent ones of one domain, in Voigt's notation, with x along a and y in the plane of a and b. e is for a held strain, and d for a free crystal. Both change sign in the inverted crystal.", "The values leave out spin–orbit coupling.", "The remaining notes are on the crystal's structure and ground state.", "Without a U, the gap in r²SCAN+rVV10 of a compound with moments on an open d shell can be several times too narrow.", "With spin–orbit coupling a gap in r²SCAN+rVV10 is usually too narrow, so it needn't be nearer the real one than the gap without.", "r²SCAN+rVV10 can choose the wrong magnetic order, or give one to a crystal that really has none."], "caution": "Some of these results are doubtful; see the notes after them.", "structure": {"cell": {"a": 3.475, "c": 12.886}, "sites": [["Ti", "1a", 0, 0, 0], ["Mo", "1b", "1/3", "2/3", 0.4371], ["Te", "1a", 0, 0, 0.2966], ["Te", "1a", 0, 0, 0.5787], ["Te", "1b", "1/3", "2/3", 0.8548], ["F", "1b", "1/3", "2/3", 0.0824]], "relaxed_in": "r²SCAN+rVV10", "starting_structure": "a calculated one, made by putting other elements into a structure from the Materials Project or the Crystallography Open Database and relaxing it with the learned potential PET-OMat"}, "values": {"largest_longitudinal_e_C_per_m2": 0.36, "largest_longitudinal_d_pC_per_N": 9.7, "largest_shear_d_pC_per_N": 10.5, "size_of_hydrostatic_d_pC_per_N": 6.6, "largest_longitudinal_g_mV_m_per_N": 143, "largest_thickness_coupling_k2_percent": 4.7, "largest_shear_thickness_coupling_k2_percent": 2.0, "largest_clamped_film_e31f_C_per_m2": 0.24, "largest_harvesting_figure_GPa": 0.86, "e_C_per_m2": {"e15": -0.16, "e22": 0.03, "e31": 0.11, "e33": -0.36}, "d_pC_per_N": {"d15": -10.5, "d22": -0.1, "d31": 1.6, "d33": -9.7}, "elastic_constants_GPa": {"C11": 128, "C12": 36.8, "C13": 15.3, "C33": 42.5, "C44": 15.5, "C14": 3.3}}, "ground_state": {"method": "r²SCAN+rVV10", "program": "dft", "energy_above_hull_meV_per_atom": 229, "magnetic_order": "ferromagnetic", "kind_of_order_is_decided_in_this_method": false}, "notes_on_the_results": {"notes": ["Those differ slightly, which adds to the error of any difference between the runs, and can by itself fail a check.", "The longitudinal e is largest in size along c, at −0.36 C/m². Of that, −0.45 comes from the electrons with the atoms held, and +0.09 from the atoms' shifts, to which the vibration at 376 cm⁻¹ (69% F and 30% Ti, by kinetic energy) gives +0.15.", "A plate's most nearly longitudinal thickness vibration has a coupling k² of up to 4.7%, with the plate's normal along c. Along it, the static permittivity with the cell held is 7.2, and the stiffness against stretching is 43 GPa. A shear thickness vibration's k² is up to 2.0%, with the normal along (x, y, z) = (0.00, −0.52, 0.85). Its motion is along (x, y, z) = (0.00, 0.55, 0.84), with an e of 0.24 C/m² in size and a stiffness at zero field of 26.0 GPa. The static permittivity along that normal is 12.2.", "In a film that its substrate holds in the plane, the transverse coefficient e₃₁,f, which is the charge on its faces for a stretch in the plane, is up to 0.24 C/m² in size, with the film's normal along (x, y, z) = (0.00, −0.05, 1.00). With that normal, e₃₁,f is +0.24 C/m² for a stretch along (x, y, z) = (1.00, 0.00, 0.00), against +0.23 for one across that. Of the +0.24, +0.25 comes from the electrons with the atoms held, and −0.01 from the atoms' shifts. The harvesting figure e₃₁,f²/ε is up to 0.86 GPa, with the normal along (x, y, z) = (0.00, −0.03, 1.00), where the film's relative permittivity is 7.6.", "In size, the largest longitudinal d is 9.7 pC/N, along c. The largest voltage coefficient g of a plate with electrodes on its faces, which is d over the free crystal's permittivity, both along its normal, is 143 mV m/N, along c. The largest shear coefficient of any cut is 10.5 pC/N in size, with the field along any direction 89° from c, and the shear in a plane that contains the field. The hydrostatic coefficient, which is the polarisation that an equal pressure on all sides gives, is 6.6 pC/N in size. For a field along the polar axis, in whichever sense gives the larger result, the least of the three principal strain coefficients is −1.6 pC/N.", "A comparison in PBEsol, with a U of 4.38 eV on Mo and 4 eV on Ti, without dispersion forces, on the crystal relaxed again, gave no result. In PBEsol+U the crystal has no gap, so it screens a steady field completely. That relaxation, and any run in PBEsol with phonons or Berry phases, count in this record's times, but not in its values.", "The remaining notes are on the crystal's structure and ground state.", "The crystal's relaxation moved far from the starting structure.", "The magnetic order is undecided, since the lowest states are too close to rank with confidence."]}, "run_times": {"this_property": ["r²SCAN+rVV10 finite-difference Γ-point phonons with their ground state (6 atoms, 225 k-points, spin-polarised): 77 s on 16 vCPUs (AMD EPYC).", "r²SCAN+rVV10 single point with Berry-phase polarisation, 2 runs (6 atoms, spin-polarised): 25 s (300 k-points) and 27 s (363 k-points) on 4 vCPUs (AMD EPYC).", "r²SCAN+rVV10 single point with Berry-phase polarisation, 16 runs (6 atoms, spin-polarised): from 9 s to 17 s (both of those: 363 k-points) on 16 vCPUs (AMD EPYC), summing to 3.4 min.", "HSE06 single point (6 atoms, 98 k-points, spin-polarised): 35 s on 16 vCPUs (Intel Xeon).", "HSE06 DFPT permittivity and Born charges with their ground state (6 atoms, 98 k-points, 128-point k-mesh for the field's response in a reduced basis, 784-point k-mesh for the sum of the electric susceptibility, 16-point k-mesh for the exact exchange in that response, spin-polarised): 26 min on 32 vCPUs (AMD EPYC).", "PBEsol+U single point, 2 runs (6 atoms, 98 k-points, spin-polarised): 22 to 34 s each on 4 vCPUs (AMD EPYC).", "PBEsol+U search for the lowest filling of the orbitals, 3 runs (6 atoms, spin-polarised, light settings): from 6 s (25 k-points) to 2.1 min (36 k-points) on 4 vCPUs (AMD EPYC), summing to 3.0 min.", "PBEsol+U single point, 6 runs (6 atoms, spin-polarised): from 7 s (36 k-points, light settings) to 16 s (98 k-points) on 4 vCPUs (AMD EPYC), summing to 71 s.", "PBEsol+U relaxation (6 atoms, 324 k-points, spin-polarised, 10 steps): 1.9 min on 4 vCPUs (AMD EPYC).", "PBEsol+U relaxation, 4 runs (6 atoms, spin-polarised): from 29 s (288 k-points, 6 steps) to 1.7 min (363 k-points, 19 steps) on 16 vCPUs (AMD EPYC), summing to 3.6 min.", "PBEsol+U single point with band energies (6 atoms, 720 k-points, bands at 446 k-points, spin-polarised): 39 s on 16 vCPUs (AMD EPYC).", "Together these used 17 vCPU-hours."]}}